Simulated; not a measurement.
{"formula": "Ag2AlAsS4", "space_group": "P1", "property": "spin–orbit splittings at the band edges", "method": {"name": "r²SCAN with spin–orbit coupling", "program": "dft", "known_error": "In our tests on 11 semiconductors with no atom heavier than tellurium, r²SCAN's split-off energies were typically 5% under the measured ones (in Carrier and Wei, arXiv:cond-mat/0403409), while its gaps are usually too narrow, and its spin splittings have had only one test against measurement (Sakano et al., arXiv:1205.3005)."}, "notes": ["The bands, and so the gap, were made self-consistent with spin–orbit coupling, with no atom moved.", "Coordinates of k are in the reciprocal axes of the conventional cell.", "The remaining notes are on the crystal's structure and ground state.", "r²SCAN puts Cu's and Ag's filled d levels too high, so such a compound's gap is typically 0.6 to 1.1 eV too narrow, and can close."], "values": {"r²SCAN_gap_without_the_coupling_eV": 1.77, "r²SCAN_gap_with_the_coupling_eV": 1.74, "valence_top_at": "near k = (0.35, 0.23, 0.27)", "conduction_bottom_at": "near k = (0.02, 0, 0.5)", "valence_spin_splitting_meV": 28, "conduction_spin_splitting_meV": 7, "conduction_spin_splitting_coefficient_α_eV_Å": 0.14}, "structure": {"cell": {"a": 5.193, "b": 6.283, "c": 6.364, "alpha": 71.73, "beta": 67.52, "gamma": 88.49}, "sites": [["Ag", "1a", 0, 0, 0], ["Ag", "1a", 0.1957, 0.6367, 0.5636], ["Al", "1a", 0.4594, 0.4961, 0.0044], ["As", "1a", 0.6971, 0.2619, 0.4622], ["S", "1a", 0.1368, 0.186, 0.2536], ["S", "1a", 0.3862, 0.8097, 0.7777], ["S", "1a", 0.6532, 0.6141, 0.2235], ["S", "1a", 0.8047, 0.3361, 0.7593]], "relaxed_in": "r²SCAN", "starting_structure": "a calculated one from the Alexandria database"}, "ground_state": {"method": "r²SCAN", "program": "dft", "energy_above_hull_meV_per_atom": 104, "magnetic_order": "none"}, "notes_on_the_results": {"notes": ["Without the coupling, neither edge is a threefold level that lies clear of the other bands, so no split-off energy is given.", "Spins at the valence edge: the band's two branches lie 28 meV apart, with their spins along [0 1 −1]. The edge is a valley away from the k-points at which time reversal makes them meet, so it has no linear coefficient. Of such points the band comes nearest to the edge at the zone-boundary point k = (0.5, 0, 0), 82 meV lower, near which its branches part by 2αk, with α of 0.12 eV Å roughly along [1 1 3], 0.06 roughly along [2 −3 1], and next to nothing at right angles to both.", "Spins at the conduction edge: the band's two branches lie 7.3 meV apart. The edge lies 0.027 Å⁻¹ from the zone-boundary point k = (0, 0, 0.5), where time reversal makes them meet, and 2.0 meV lower than the band there. Near that point they part by 2αk, with a linear coefficient α of 0.14 eV Å roughly along [1 0 0] and next to nothing across it. The spins keep mostly to one axis, roughly along [1 3 −3]. Their component along it makes up 94% of their squared length, with each direction of k weighted by its splitting squared. Rashba's pattern makes up 57% of the spins' squared length, with the same weights."]}, "run_times": {"this_property": ["r²SCAN+SOC single point with band energies (8 atoms, 60 k-points, with a search for the band edges over many further k-points): 23 s on 16 vCPUs (AMD EPYC)."]}}